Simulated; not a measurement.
{"formula": "Na2UHf2Te6", "space_group": "C2/m", "property": "orbital make-up of the electronic states", "method": {"name": "r²SCAN+rVV10, with Löwdin's projections of the states", "program": "our DFT code", "known_error": "In our tests on 61 crystals, our DFT code and VASP agreed within 0.05 eV on a centre and 1 point on a share nine times in ten, but another choice of orbitals often changes a share by 10 to 60% of itself, and typically moves a centre by 0.1 eV, or by 0.3 for an early metal's d and 0.7 for a metal's p."}, "notes": ["Our DFT code projects the states on free atoms' orbitals, made orthogonal by Löwdin's method, and our own script averages over energy, so counts and shares are approximate.", "A shell's centre is the mean energy of the middle 80% of its filled states, over all its element's atoms, and its marks are the means around their 10% and 90% points. Its count includes its share of the bonds, so a formally empty shell has one too.", "Energies are from the Fermi level, and states are counted down to −12 eV, or −17 for U 6d, Hf 5d, Te 5s and Te 5p. A shell may have gaps between its marks, so its centre is a mean and needn't be a level. Weight in a distant band can pull a mark far out, and the centre too.", "In reality the 5f states of U are much changed by spin–orbit coupling and by correlation, which are left out, so their figures are only a rough guide.", "Densities of states are of both spins, and are converged to about 5%, except beside narrow peaks and in dips. Those at the Fermi level are averaged over about 0.1 eV, so beside a steep edge they take in its tail.", "The rest of the states lies in shells that aren't named, such as most elements' outer s, or in no orbital, as between the atoms. Most metals' empty p shells aren't projected on, so their neighbours' counts and shares take in part of that weight.", "The d shell of U is wide enough to take in part of the neighbours' states, so its weight in the filled states and at the Fermi level can be too high.", "These states are calculated without spin–orbit coupling, which would split Hf 5d and Te 5p.", "The remaining notes are on the crystal's structure and ground state.", "A partly filled 5f shell has several states in r²SCAN, and a calculation can end in one that is up to 0.1 eV per atom above the lowest, with another gap and another ranking of the magnetic orders. In our tests, r²SCAN's volumes for metals with moments on uranium ran from 4% too small to 7% too large.", "DFT can miss strong correlation in the 5f bands of uranium, so the real states at the Fermi level may be quite different.", "r²SCAN+rVV10 can give a metal moments that are too large, or that the real one lacks, and can choose the wrong order."], "caution": "The crystal's structure or ground state is in some doubt; see the notes after the results.", "structure": {"cell": {"a": 7.199, "b": 12.556, "c": 7.883, "beta": 107}, "sites": [["Na", "4g", 0, 0.1566, 0], ["U", "2c", 0, 0, 0.5], ["Hf", "4h", 0, 0.3323, 0.5], ["Te", "4i", 0.2862, 0, 0.2684], ["Te", "8j", 0.2523, 0.1763, 0.7322]], "relaxed_in": "r²SCAN+rVV10", "starting_structure": "a calculated one from the Alexandria database"}, "values": {"filled_shells": {"U 6d": {"electrons_per_atom": 2.4, "centre_eV": null, "lower_mark_eV": null, "upper_mark_eV": -1.3}, "U 5f": {"electrons_per_atom": 3.1, "centre_eV": -0.92, "lower_mark_eV": -2.5, "upper_mark_eV": -0.6}, "Hf 5d": {"electrons_per_atom": 2.8, "centre_eV": null, "lower_mark_eV": null, "upper_mark_eV": -0.7}, "Te 5s": {"electrons_per_atom": 1.7, "centre_eV": -11.82, "lower_mark_eV": -12.4, "upper_mark_eV": -10.1}, "Te 5p": {"electrons_per_atom": 4.6, "centre_eV": -3.43, "lower_mark_eV": -5.0, "upper_mark_eV": -2.1}}, "states_at_the_fermi_level_per_eV_per_atom": 0.35, "mean_states_per_eV_per_atom_in_ranges_from_the_fermi_level": {"−1.5 to 0 eV": 0.25, "−0.3 to 0 eV": 0.24, "0 to 0.3 eV": 0.47, "0 to 1.5 eV": 0.89}, "shares_at_the_fermi_level_percent": {"Hf 5d": 55, "U 6d": 17, "Te 5p": 13, "U 5f": 6, "Te 5s": 1, "the rest": 7}, "states_at_the_fermi_level_per_eV_per_atom_of_its_element": {"U 6d": 0.68, "U 5f": 0.25, "Hf 5d": 1.07, "Te 5s": 0.005, "Te 5p": 0.082}}, "ground_state": {"method": "r²SCAN+rVV10", "program": "our DFT code", "energy_above_hull_meV_per_atom": 34, "magnetic_order": "ferromagnetic", "kind_of_order_is_decided_in_this_method": false}, "notes_on_the_results": {"notes": ["Part of U 6d lies far down, among the s bands, which pull its lower mark down to −11.4 eV, and can pull its centre too, which comes out at −4.23 eV, so neither is given as a value.", "Part of Hf 5d lies far down, among the s bands, which pull its lower mark down to −8.7 eV, and can pull its centre too, which comes out at −3.50 eV, so neither is given as a value.", "Within 1.5 eV of the Fermi level the density of states, per eV and atom and averaged over about 0.1 eV, is highest (1.43) at +0.80 eV. Unaveraged, it is under 0.002, as in a gap or a very light band, from about −1.18 to −0.93 eV.", "The remaining notes are on the crystal's structure and ground state.", "The ground state's moments on uranium are the spins alone, without the orbital moments that spin–orbit coupling brings. The real moments on uranium, and their order, may be quite different, and in many such metals they vanish.", "The magnetic order is undecided, since the lowest states are too close to rank with confidence."]}, "run_times": {"this_property": ["Our DFT code, r²SCAN+rVV10 single point with density of states (11 atoms, 180 k-points, 1,089-point k-mesh for the density of states, spin-polarised): 3.4 min on 16 vCPUs (Intel Xeon)."]}}